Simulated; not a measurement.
{"material": "amorphous SiO₂/largely crystalline HfO₂ with an oxide layer of 50% Al and 50% Dy, at 3.6×10¹⁴ cations/cm²", "family": "thinner and thicker dipole layers between amorphous silica and largely crystalline hafnia", "design": {"dopant": "Al", "codopant": "Dy", "share": 50, "cations": 4}, "added_cations_1e14_per_cm2": {"Al": 1.81, "Dy": 1.81}, "method": "Learned potentials made this structure. NEP89 quenched the two films, and PET-MAD relaxed them, and then, with every mass set to 25 u, melted the middle of the stack at 5000 K, held it at 3200 K for 4.5 ps, cooled it to 1400 K in 9 ps and then to 100 K, and relaxed it. r²SCAN in our DFT code at 500 eV (PAW, Γ point, dipole correction) then relaxed it for up to 12 steps, towards 0.12 eV/Å. Atoms tagged 0 stayed where the potentials put them, and those tagged 2 moved as one body. The undoped stacks' and crystalline oxides' values were calculated beforehand in our DFT code, with the same PAW files. A threshold shift is the vacuum step of a blank, which is the same stack with a layer of HfO₂, less this stack's. The learned potential is poor for open 4f shells, so it melted Y in place of Dy, and only the DFT relaxation tells the two apart. There Dy is trivalent, with its 4f electrons held in the core, so their levels are left out of the gap. The blank's layer has as many cations as this one. What HSE06 adds to the blank is taken from a blank with eight. No cell was tested for whether bonds still join the silica to the hafnia.", "check_against_measurements": "At this dose the method failed its check. With La, Al and Y, mean shifts from the blank were 0.165 V off, where predicting no shift gives 0.166, though the three came out in the measured order. From the stack with no layer, which wasn't the check's zero, they were 0.05 V off. The measured values were interpolated or scaled from other doses, and the other elements and quantities are unchecked at this one. Measured with Al alone, in other stacks: +40 mV for each 10¹⁴/cm² (Suarez-Segovia et al., IEEE Electron Device Letters), and +0.12 V for 0.56 nm of its oxide (Zheng et al., IEEE Transactions on Electron Devices, 2022). Measured with Dy alone, in other stacks: about −0.25 V from a 1 nm cap, of which an unknown share reached the interface (Van Elshocht et al., Journal of Vacuum Science and Technology B 27, 209, 2009).", "limits": "There is no silicon channel, gate metal or fixed charge, and the layer was put at the interface by hand. The potentials have no explicit long-range electrostatics. PET-MAD's energies favour large dipoles more than r²SCAN's do, so it probably exaggerates differences between layers. The slab's free faces can set its gap. The melt's height is fixed by an assumed volume for each oxide, which the added thickness mostly repeats.", "note": "This is one small glass. Its step scatters from glass to glass by 0.6 to 1.2 V, depending on the layer, so only the mean of many is a prediction. A state's shares are as our DFT code divides it among the atoms, and another division would give other shares.", "caution": "Some of these results are doubtful; see the notes after them.", "zero_of_the_shifts": "The blank only adds HfO₂ to HfO₂, which should shift nothing, yet its vacuum step lies 0.21 ± 0.05 V from that of the stack with no layer, for an unknown cause. So the zero of these shifts is unsure by about that much, and those from the blank were mostly more negative than the measured ones. This layer's mean shift is negative from the blank and positive from the stack with no layer, so the calculation doesn't show which way it moves a threshold.", "threshold_shift_of_all_cells_V": {"mean": -0.112, "standard_error": 0.088, "cells": 124, "mean_from_the_stack_with_no_layer": 0.103}, "r2SCAN": {"vacuum_step_hafnia_less_silica_eV": -0.265, "slab_gap_eV": 3.727, "highest_filled_state_shares": {"Si": 0.0, "O": 0.95, "Hf": 0.05, "Al": 0.0, "Dy": 0.0}, "lowest_empty_state_shares": {"Si": 0.24, "O": 0.71, "Hf": 0.03, "Al": 0.01, "Dy": 0.02}, "threshold_shift_V": -0.666, "largest_force_left_eV_per_angstrom": 0.116, "dopants": {"Al": {"effective_coordination_number": 3.97, "oxygen_bond_angstrom": 1.781, "share_of_its_oxygens_on_Si": 0.25, "share_of_its_oxygens_on_Hf": 0.75}, "Dy": {"effective_coordination_number": 5.14, "oxygen_bond_angstrom": 2.267, "share_of_its_oxygens_on_Si": 0.33, "share_of_its_oxygens_on_Hf": 0.75}}, "Si_O_Si_bridges": 46, "oxygens_on_one_Si": 4, "O_O_bonds": 0}, "structure_from_the_learned_potentials": {"cell_angstrom": [10.5, 10.5, 27.0], "elements": "Si O Si O O Si Si O Si O O O O Si O Si O O O O Si O Si O O Si Si Si O O O O Si O O Si O O O Si O O O Si O Si O O O O O O O Si Si O O O O O O O Si Si Si O Si O O Si O O O Hf O O O Hf Hf O Hf O O O O O O O O O O Hf O O O Hf O O O Hf O O O O O Hf O O O Hf O Hf O Hf Hf O Hf O O O O O Hf Hf O Hf Hf O O O Hf O Hf Hf O O Hf O O O Hf O Hf Hf Al Dy O O O Al O O O Dy", "tags": "0000110001101111111110100001111010101101010011010100110011100000000011001221112122121221222111111121221122212212212212111222111122122112212221111111111111", "positions_angstrom": [[4.75, 7.036, 8.395], [2.42, 5.132, 5.649], [0.911, 1.338, 5.914], [9.968, 1.146, 5.145], [8.492, 0.747, 11.716], [7.406, 5.716, 9.159], [4.015, 5.354, 6.026], [6.361, 6.863, 8.605], [9.177, 10.267, 5.578], [10.162, 8.294, 9.403], [5.885, 0.283, 11.505], [8.077, 5.046, 7.747], [2.633, 1.141, 14.413], [4.432, 0.476, 10.777], [6.749, 4.786, 10.383], [0.712, 8.552, 12.396], [3.178, 4.2, 9.846], [2.282, 3.636, 12.254], [4.563, 0.793, 9.199], [2.158, 8.779, 9.091], [1.753, 4.676, 9.16], [4.184, 5.686, 7.635], [2.978, 8.353, 10.414], [8.884, 2.545, 7.859], [4.571, 6.675, 5.238], [6.017, 2.934, 6.001], [1.333, 4.062, 6.242], [7.34, 0.107, 10.774], [1.878, 7.843, 11.49], [7.822, 9.075, 10.484], [3.643, 9.641, 11.096], [9.097, 10.41, 7.218], [0.688, 3.79, 11.836], [2.568, 8.235, 5.258], [3.597, 1.746, 11.342], [8.727, 3.839, 6.886], [0.451, 10.224, 12.032], [7.142, 0.998, 9.417], [7.56, 3.459, 5.797], [9.026, 7.954, 10.493], [10.188, 4.301, 6.249], [8.627, 0.771, 14.663], [1.618, 2.688, 5.408], [0.97, 7.788, 8.61], [1.436, 6.247, 8.879], [10.045, 0.868, 11.248], [4.386, 8.223, 7.334], [0.105, 2.245, 11.874], [6.209, 0.022, 7.253], [10.004, 0.783, 9.651], [0.701, 8.116, 7.076], [10.209, 9.089, 5.057], [0.639, 4.199, 10.252], [3.476, 3.387, 11.186], [6.171, 10.5, 5.623], [0.667, 1.459, 7.513], [8.51, 6.509, 10.034], [4.851, 3.788, 11.882], [4.094, 7.293, 9.873], [5.818, 1.536, 5.162], [7.659, 10.104, 5.048], [1.819, 3.884, 7.764], [4.148, 8.184, 5.712], [5.887, 1.155, 8.363], [1.2, 8.951, 5.772], [4.926, 4.071, 5.609], [9.696, 1.158, 8.104], [5.078, 9.391, 5.122], [7.175, 3.323, 12.736], [6.342, 4.524, 11.993], [1.77, 10.483, 5.783], [5.759, 2.565, 7.572], [3.147, 6.329, 16.639], [4.315, 2.584, 21.528], [0.315, 9.588, 19.94], [6.797, 4.282, 18.279], [1.133, 8.556, 13.933], [2.614, 7.973, 15.518], [6.981, 7.834, 20.425], [6.833, 0.911, 18.28], [4.318, 6.082, 21.527], [3.172, 0.834, 21.95], [4.276, 0.864, 18.055], [5.614, 7.832, 21.898], [8.584, 4.71, 14.933], [0.317, 6.086, 19.939], [5.565, 9.586, 19.941], [8.973, 6.612, 17.235], [0.362, 4.334, 21.894], [8.091, 2.584, 20.136], [8.093, 6.084, 20.134], [2.872, 4.311, 16.488], [6.486, 7.76, 18.302], [1.622, 2.612, 16.416], [4.272, 4.284, 17.909], [0.255, 5.998, 17.708], [6.986, 2.571, 16.022], [1.535, 0.821, 18.322], [8.421, 4.334, 21.947], [7.81, 5.173, 16.76], [5.562, 2.585, 19.941], [3.173, 7.835, 21.949], [9.55, 1.125, 17.532], [1.043, 7.859, 17.981], [0.312, 2.583, 19.937], [9.567, 2.583, 21.524], [3.171, 4.335, 21.952], [1.124, 10.097, 16.094], [5.613, 4.333, 21.897], [9.569, 9.583, 21.528], [4.207, 2.432, 16.13], [9.566, 6.083, 21.525], [0.365, 0.835, 21.897], [8.156, 2.721, 14.405], [1.73, 4.334, 20.424], [2.843, 9.585, 20.137], [2.829, 0.853, 16.615], [5.565, 6.084, 19.94], [3.878, 4.536, 14.648], [9.503, 4.145, 17.531], [1.535, 4.407, 18.294], [8.423, 0.836, 21.952], [4.317, 9.584, 21.526], [6.98, 0.834, 20.426], [3.966, 7.961, 18.346], [0.115, 9.714, 17.794], [4.964, 6.351, 17.943], [6.215, 9.823, 16.194], [2.84, 2.585, 20.139], [2.844, 6.083, 20.138], [5.563, 2.551, 17.757], [5.613, 0.836, 21.899], [1.73, 0.833, 20.422], [5.192, 9.47, 17.853], [8.96, 9.229, 16.951], [8.092, 9.584, 20.144], [1.732, 7.834, 20.423], [0.89, 5.388, 15.764], [8.423, 7.831, 21.951], [0.364, 7.835, 21.896], [6.979, 4.334, 20.423], [5.958, 5.934, 16.048], [7.859, 0.28, 16.53], [0.232, 2.643, 17.877], [10.344, 4.594, 14.588], [4.163, 2.505, 13.989], [3.964, 7.37, 14.323], [0.048, 4.821, 12.845], [3.611, 9.48, 16.286], [5.016, 5.966, 14.476], [6.058, 5.719, 13.023], [10.2, 2.809, 14.562], [9.768, 7.925, 11.946], [0.485, 0.705, 14.361]]}, "structure_after_r2SCAN": {"cell_angstrom": [10.5, 10.5, 27.0], "elements": "Si O Si O O Si Si O Si O O O O Si O Si O O O O Si O Si O O Si Si Si O O O O Si O O Si O O O Si O O O Si O Si O O O O O O O Si Si O O O O O O O Si Si Si O Si O O Si O O O Hf O O O Hf Hf O Hf O O O O O O O O O O Hf O O O Hf O O O Hf O O O O O Hf O O O Hf O Hf O Hf Hf O Hf O O O O O Hf Hf O Hf Hf O O O Hf O Hf Hf O O Hf O O O Hf O Hf Hf Al Dy O O O Al O O O Dy", "tags": "0000110001101111111110100001111010101101010011010100110011100000000011001221112122121221222111111121221122212212212212111222111122122112212221111111111111", "positions_angstrom": [[4.75, 7.036, 8.395], [2.42, 5.132, 5.649], [0.911, 1.338, 5.914], [9.968, 1.146, 5.145], [8.44, 0.701, 11.697], [7.415, 5.728, 9.114], [4.015, 5.354, 6.026], [6.361, 6.863, 8.605], [9.177, 10.267, 5.578], [10.125, 8.264, 9.363], [5.828, 0.377, 11.481], [8.077, 5.046, 7.747], [3.281, 1.352, 14.065], [4.365, 0.526, 10.745], [6.72, 4.686, 10.176], [0.683, 8.63, 12.365], [3.122, 4.312, 9.9], [2.112, 3.666, 12.197], [4.558, 0.744, 9.154], [2.157, 8.802, 9.038], [1.735, 4.694, 9.135], [4.184, 5.686, 7.635], [2.955, 8.39, 10.383], [8.884, 2.545, 7.859], [4.571, 6.675, 5.238], [6.017, 2.934, 6.001], [1.333, 4.062, 6.242], [7.28, 0.107, 10.752], [1.79, 7.899, 11.386], [7.74, 9.079, 10.404], [3.604, 9.675, 11.076], [9.097, 10.41, 7.218], [0.562, 3.884, 11.68], [2.568, 8.235, 5.258], [3.47, 1.798, 11.164], [8.727, 3.839, 6.886], [0.503, 10.324, 12.028], [7.136, 1.024, 9.405], [7.56, 3.459, 5.797], [8.975, 7.985, 10.465], [10.188, 4.301, 6.249], [9.069, 1.214, 14.311], [1.618, 2.688, 5.408], [0.97, 7.788, 8.61], [1.428, 6.255, 8.851], [9.986, 0.881, 11.266], [4.386, 8.223, 7.334], [-0.062, 2.34, 11.855], [6.209, 0.022, 7.253], [9.985, 0.801, 9.657], [0.701, 8.116, 7.076], [10.209, 9.089, 5.057], [0.542, 4.128, 10.076], [3.383, 3.421, 11.214], [6.171, 10.5, 5.623], [0.667, 1.459, 7.513], [8.461, 6.512, 10.064], [4.832, 3.789, 11.792], [4.077, 7.323, 9.854], [5.818, 1.536, 5.162], [7.659, 10.104, 5.048], [1.819, 3.884, 7.764], [4.148, 8.184, 5.712], [5.887, 1.155, 8.363], [1.2, 8.951, 5.772], [4.926, 4.071, 5.609], [9.696, 1.158, 8.104], [5.078, 9.391, 5.122], [7.151, 3.408, 12.566], [6.312, 4.575, 11.765], [1.77, 10.483, 5.783], [5.759, 2.565, 7.572], [3.428, 6.421, 16.321], [4.717, 2.778, 21.05], [0.717, 9.781, 19.461], [7.158, 4.502, 17.791], [1.177, 8.404, 13.842], [2.742, 8.07, 15.234], [7.383, 8.027, 19.947], [7.236, 1.137, 17.8], [4.72, 6.276, 21.048], [3.574, 1.028, 21.471], [4.673, 0.961, 17.659], [6.016, 8.026, 21.419], [8.709, 5.13, 14.681], [0.719, 6.28, 19.461], [5.968, 9.78, 19.463], [9.46, 7.026, 16.957], [0.764, 4.527, 21.416], [8.493, 2.777, 19.658], [8.496, 6.278, 19.656], [3.218, 4.41, 16.094], [6.882, 7.829, 17.752], [1.876, 2.739, 15.884], [4.595, 4.456, 17.561], [0.68, 6.242, 17.268], [7.019, 2.677, 15.438], [1.879, 1.046, 17.858], [8.824, 4.528, 21.469], [8.097, 5.763, 16.513], [5.965, 2.779, 19.462], [3.575, 8.028, 21.47], [9.861, 1.356, 17.108], [1.489, 8.138, 17.307], [0.714, 2.776, 19.458], [9.969, 2.776, 21.046], [3.573, 4.528, 21.474], [1.428, 10.436, 15.572], [6.015, 4.527, 21.419], [9.972, 9.777, 21.049], [4.44, 2.641, 15.939], [9.968, 6.276, 21.046], [0.767, 1.029, 21.418], [8.441, 3.087, 14.105], [2.132, 4.528, 19.945], [3.245, 9.779, 19.659], [3.206, 0.966, 16.224], [5.968, 6.277, 19.462], [4.312, 4.606, 14.338], [9.829, 4.494, 17.096], [1.882, 4.543, 17.812], [8.826, 1.03, 21.474], [4.719, 9.778, 21.048], [7.382, 1.028, 19.948], [4.322, 8.132, 18.009], [0.455, 9.97, 17.269], [5.21, 6.489, 17.539], [6.529, 10.059, 15.693], [3.242, 2.779, 19.66], [3.246, 6.277, 19.659], [5.908, 2.734, 17.375], [6.015, 1.029, 21.42], [2.132, 1.027, 19.944], [5.541, 9.596, 17.376], [9.31, 9.473, 16.407], [8.494, 9.778, 19.665], [2.134, 8.028, 19.945], [1.193, 5.794, 15.292], [8.825, 8.025, 21.473], [0.766, 8.029, 21.417], [7.381, 4.528, 19.945], [6.204, 6.23, 15.652], [8.199, 0.497, 16.039], [0.497, 2.91, 17.396], [10.463, 5.106, 14.262], [5.054, 2.57, 13.914], [4.055, 7.466, 13.968], [-0.089, 5.087, 12.475], [3.874, 9.57, 15.947], [5.208, 6.165, 14.134], [6.159, 5.892, 12.632], [10.455, 3.349, 14.36], [9.705, 8.076, 11.915], [1.05, 1.469, 14.06]]}, "notes_on_the_results": {"known_limit": "Where our DFT code holds a lanthanide's 4f shell in the core, it uses pslibrary's PAW files with an added f projector. That projector was set by agreement with VASP, so a repeat in VASP isn't wholly independent. "}, "run_times": ["melt and quench of 2 cells with the learned potential PET-MAD, 64 runs (154 atoms): 1,965 to 4,939 s each on 4 vCPUs (AMD EPYC, Intel Xeon).", "r²SCAN relaxation in our DFT code, 126 runs (154 atoms): 100 to 594 s each on 16 vCPUs (AMD EPYC, Intel Xeon).", "HSE06 single point in our DFT code, 4 runs (154 atoms): 413 to 609 s each on 16 vCPUs (AMD EPYC)."]}